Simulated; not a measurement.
{"formula": "RbLiTlF5", "space_group": "C2/c", "property": "Bader charges", "method": {"name": "r²SCAN, with Bader's analysis of the density", "program": "our DFT code", "known_error": "In our tests on over 100 crystals, our DFT code's and VASP's mean charges of an element differed by 0.01 e in the median, and by about 0.3 e at most, in perchlorates, where our DFT code's match a calculation with all the electrons."}, "notes": ["Sites are numbered by element in the order of the structure's list, and are given only where an element's atoms differ by 0.05 e or more.", "A Bader charge is not an oxidation state: in a salt it's usually smaller, and in an alloy it also counts how the atoms share the space.", "Our own script averages the atoms' charges, and gives any maximum of the density on a bond between two like atoms of a non-metal or metalloid to those atoms.", "The values leave out spin–orbit coupling.", "The remaining notes are on the crystal's structure and ground state.", "The gap of a halide in r²SCAN is typically 25 to 35% too narrow, by our tests."], "structure": {"cell": {"a": 7.385, "b": 10.025, "c": 8.223, "beta": 114}, "sites": [["Rb", "4e", 0, 0.3409, 0.25], ["Li", "4e", 0, 0.6927, 0.25], ["Tl", "4a", 0, 0, 0], ["F", "4e", 0, 0.0731, 0.25], ["F", "8f", 0.0902, 0.1978, 0.6093], ["F", "8f", 0.199, 0.4276, 0.9029]], "relaxed_in": "r²SCAN", "starting_structure": "a calculated one from the Alexandria database"}, "values": {"mean_charges_e": {"Rb": 0.92, "Li": 0.92, "Tl": 1.95, "F": -0.76}, "charges_of_unlike_sites_e": {"F1": -0.72, "F2": -0.77, "F3": -0.76}, "mean_basin_volumes_Å3": {"Rb": 26.4, "Li": 3.2, "Tl": 15.1, "F": 18.0}}, "ground_state": {"method": "r²SCAN", "program": "our DFT code", "energy_above_hull_meV_per_atom": 36, "magnetic_order": "none"}, "notes_on_the_results": {"notes": ["The basins leave out 3% of the cell, where the density is under 0.001 electrons per bohr³."]}, "run_times": {"this_property": ["Our DFT code, r²SCAN single point with Bader charges (16 atoms, 150 k-points): 54 s on 16 vCPUs (Intel Xeon)."]}}